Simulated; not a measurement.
{"step": "Ni(CO)4* → Ni(CO)3* + CO*", "covered_by": "CH3*, 4 in the cell, or 3.5 a nm²", "face": "NiSi(111)", "about": "Part of a network of reactions for the thermal atomic layer deposition of NiSi on itself. The slab was cut from the crystal at rev-vdW-DF2's lattice (a = 5.156, b = 3.364, c = 5.600 Å), and is 8.2 Å thick, with its lowest 57% of atoms held and Ni and Si outermost. In rev-vdW-DF2 it had the lowest surface energy, by only 1 to 3%, of 39 endings of 9 low-index faces that aren't polar, each in its smallest cell, at chemical potentials midway between those of the film's equilibria with its two neighbouring solids. In rev-vdW-DF2's tests of this slab with Cl, CO and an adatom, a finer k-mesh than the energies' moved an energy of adsorption by up to 0.01 eV (0.8%), a wider cell (where the site was the same) by 0.009 eV (0.7%), and more held layers by 0.03 eV (2.3%), where the percentages are of those energies' mean size.", "method": "Plane-wave PAW DFT in our DFT code. rev-vdW-DF2 made the structures and vibrations, from starts that learned potentials proposed, and r²SCAN+rVV10, optB88-vdW and RPBE are single points on those structures. optB88-vdW is close kin to rev-vdW-DF2, so their agreement shows little. RPBE has no dispersion, so it binds large fragments too weakly, to the slab and to each other. A star marks what is adsorbed. Energies are electronic, with no zero-point energy unless they say so. PET-MAD ran with D3 dispersion. The slab is Ni42Si48, with its lowest 51 atoms held, in a cell of 1.16 nm² by 27.5 Å, with a dipole correction. Its k-mesh is 2×2 shifted for structures and 3×3 shifted for energies, which are extrapolated from a Gaussian smearing of 0.2 eV. Each energy had a search for lower electronic states. rev-vdW-DF2's also tested for a magnet, and the other methods have spin only where it found one. In a bond or a structure the slab's atoms are marked (s) and the layer's (l), and z is from the slab's highest atom under the layer alone. Atoms count as bonded within 1.22 times the sum of their covalent radii plus 0.1 Å, and hollows of different stacking aren't told apart. Wavenumbers are with the slab held still, so by the reduced mass the stretch of a bond to one of its atoms is too low, by up to about half where that atom is much the lighter. The layer is held still too, so the stretch of a heavy atom's bond to one of its light atoms can be several times too low. The layer's copies are spectators, and whatever the equation names is added to them. Every structure has that same count, which stay whole on the slab but are arranged anew, and its energy is taken against the layer alone, as its own search arranged it, which needn't be the lowest way. What is added can squeeze the spectators into the rest of a small cell, which can cost more than on a wide face at this coverage. Only a metal atom that is added, bare or in a complex, may bond to spectators, and not if one of its ligands is their like. Any other bond to one counts as another species, and so as another step. Whether such a layer would form, or last at a process's temperature, isn't tested here. Each reactant and product is at its lowest found, in a cell of its own with the whole layer. But Ni(CO)4* was sought by landing the free molecule, so a lower form may lie behind a barrier. A path may pass through such a form, and the values still count from the given one.", "the_layer_alone_in_rev-vdW-DF2": {"copies_by_their_bonds": {"C to 1 Si": 4}}, "search": "The learned potential PET-MAD began 18 scans and 40 guesses with the bonds half made, tried tops in 112 further arrangements of the spectators, and refined the lowest. DFT tried 3 of its lowest paths, and a lower one may exist. Moves between sites, of the spectators too, are taken to be faster than the step.", "known_errors": ["Against 15 barriers of small molecules on Ru, Rh, Ir and NiAl, derived from measurements (three are those of functionals that match molecular beams, one of them RPBE), the mean absolute error was 0.41 eV (46% of the mean size) in rev-vdW-DF2, 0.50 (55%) in r²SCAN+rVV10, 0.35 (39%) in optB88-vdW and 0.16 (18%) in RPBE. On average rev-vdW-DF2 put the 7 from the gas 0.56 eV (77%) too low, the 5 splittings on the surface 0.29 eV (31%) too low and the 3 recombinations 0.28 eV (22%) too high. In rev-vdW-DF2, 29 differences between them of over 0.2 eV (0.87 on average) were 58% off, and 86% had the right sign. So rev-vdW-DF2 missed our pass mark (0.2 eV and 25%, with differences under 50% off and 85% right in sign). RPBE met it. Trends between faces are barely tested. No measured case had a halogen, a precursor or a large ligand, or was on Mo or a silicide.", "In all 26 whole reactions that were checked against tabulated enthalpies (of metal halides, carbonyls and RuO₄), all four methods put the way from the gaseous precursor to the film too far uphill, by a mean 1.6 to 1.9 eV a molecule (47% to 57% of the mean size). Their spread doesn't show this error, and how it's shared among the steps is unknown.", "That check is of clean faces. Among spectators only two values were checked, water's binding among O on Ru and CO's barrier to burning among O on Rh (with 0.44 of a layer, against the measured 0.5), and the mean absolute error was 0.18 eV (20% of the mean size) in rev-vdW-DF2, 0.33 (37%) in r²SCAN+rVV10, 0.18 (21%) in optB88-vdW and 0.27 (30%) in RPBE. These are too few for a pass.", "A lower arrangement may exist. A fragment that is no step's reactant has seldom had such a start.", "Of 161 random states and tops on covered faces, a search twice as long from another seed found one lower by over 0.1 eV for 29 (18%), by 1.12 eV at most, and only a higher one for 25. It found one for 1 of the 2 that had none.", "In 14 random cases with no spin in the narrower cells, VASP's r²SCAN+rVV10 gave the saddles' heights over their two ends within 0.008 eV of this program's on average (1.0% of their mean size), and 0.04 eV at worst."], "outcome": "The top is a saddle that was converged on DFT's forces, with a negative curvature along its mode. DFT relaxations from its two sides gave the structures before and after it. Those could stop at 0.05 eV/Å, so either may be a shelf and no true minimum.", "top_above_the_reactants_eV": {"covered": {"rev-vdW-DF2": 0.42, "r²SCAN+rVV10": 0.37, "optB88-vdW": 0.55, "RPBE": 1.33, "range": "0.96 eV, 144% of their mean size (0.18 eV without RPBE)"}, "clean": {"rev-vdW-DF2": 0.22, "r²SCAN+rVV10": 0.21, "optB88-vdW": 0.26, "RPBE": 0.2}}, "top_above_the_free_molecule_eV": {"covered": {"rev-vdW-DF2": 0.06, "r²SCAN+rVV10": -0.07, "optB88-vdW": 0.01, "RPBE": 1.57, "range": "1.64 eV, 384% of their mean size (0.13 eV without RPBE)", "signs": "differ"}, "clean": {"rev-vdW-DF2": -0.93, "r²SCAN+rVV10": -1.26, "optB88-vdW": -0.82, "RPBE": 0.71}}, "rise_of_the_top_from_the_clean_face_eV": {"rev-vdW-DF2": 0.98, "r²SCAN+rVV10": 1.2, "optB88-vdW": 0.84, "RPBE": 0.86, "range": "0.36 eV, 37% of their mean size (0.36 eV without RPBE)", "signs": "agree"}, "entrance": "PET-MAD pressed the molecule through the layer onto the slab and lifted it off in several ways, and DFT relaxed only the highest point of the lowest one or two, with the height of its centre held and springs that keep its bonds from stretching far, which can raise it. A point whose layer then moved by over 0.8 Å is passed over, so the easiest way in may be lower. It lay 4.4 Å from the slab, and at -0.26 eV against the free molecule in rev-vdW-DF2. So no clear barrier over the gas was seen, but the potential may hide one further in. The layer moved by up to 0.3 Å in that relaxation, so a point further in may lie higher.", "rates": {"about": "By transition-state theory, at kT/h over the highest in free energy of the top and the two sides, with no tunnelling, diffusion or count of equivalent paths. Where two fragments meet, a constant is per site, and is to be multiplied by both coverages. The adsorbate's atoms vibrate harmonically on a rigid slab, with imaginary modes and those under 50 cm⁻¹ raised to that, which understates the entropy of what is loosely bound. They leave out the layer's own vibrations and the entropy of its arrangements. The products apart have no energy here, so no rise to them is counted.", "°C": [200, 300, 400], "forward": {"rev-vdW-DF2_zero_point_change_to_the_top_eV": -0.05, "rev-vdW-DF2_prefactor_over_the_top_at_300_°C_per_s": "1.9e+11", "log10_rate_constant_per_s": {"rev-vdW-DF2": [7.2, 7.9, 8.4], "r²SCAN+rVV10": [7.8, 8.5, 8.9], "optB88-vdW": [5.9, 6.9, 7.5], "RPBE": [-2.4, 0.0, 1.7], "range": [10.2, 8.5, 7.2], "range_without_RPBE": [1.9, 1.6, 1.4]}}, "from_the_gas": {"about": "Of an ideal gas that is trapped at every collision, and then either leaves or takes this step, on 15 sites a nm². It assumes a free way to where the path begins, which may be a ready hole in the layer, so the real chance may be orders of magnitude lower.", "collisions_per_site_and_s_at_10_Pa": [6200.0, 5600.0, 5200.0], "log10_chance_per_collision_if_the_way_in_is_free": {"rev-vdW-DF2": [-5.6, -5.4, -5.2], "r²SCAN+rVV10": [-4.3, -4.3, -4.3], "optB88-vdW": [-5.2, -5.0, -4.9], "RPBE": [-21.7, -18.7, -16.5], "range": [17.4, 14.4, 12.2], "range_without_RPBE": [1.3, 1.1, 0.9]}}}, "in_rev-vdW-DF2": {"apart": {"Ni(CO)4*": "it lies clear of the slab"}, "along_the_path": {"before": {"eV_against_the_top_on_the_structures_mesh": -0.26, "parting_Ni1–C8_Å": 2.1, "bonded": "Ni to 1 Ni and 1 Si; C to 1 Ni; C to 1 Si"}, "top": {"eV_against_the_top_on_the_structures_mesh": 0.0, "parting_Ni1–C8_Å": 3.01, "bonded": "Ni to 1 Ni and 1 Si; C to 1 Ni; C to 1 Si"}, "after": {"eV_against_the_top_on_the_structures_mesh": -0.45, "parting_Ni1–C8_Å": 3.88, "bonded": "Ni to 1 Ni and 1 Si; C to 1 Ni and 1 Si"}}, "at_the_top": {"bonds_to_the_slab_Å": {"Ni1–Si(s)": [2.32], "Ni1–Ni(s)": [2.53], "C2–Ni(s)": [2.01], "C8–Si(s)": [1.93]}, "own_bonds_Å": {"Ni1–C2": 1.86, "C2–O3": 1.17, "Ni1–C4": 1.77, "C4–O5": 1.16, "Ni1–C6": 1.8, "C6–O7": 1.15, "C8–O9": 1.17}, "bader_charge_e": -0.98, "bader_charges_e": {"Ni1": 0.36, "C2": 0.8, "O3": -1.12, "C4": 0.91, "O5": -1.13, "C6": 0.91, "O7": -1.12, "C8": 0.49, "O9": -1.09}, "work_function_eV": {"the_layer_alone": 4.3, "with_it": 4.82}, "wavenumbers_cm-1": "174i 37 55 62 68 75 80 91 111 164 186 216 267 285 325 331 351 424 441 447 469 482 500 1820 1843 1975 2002", "to_the_nearest_spectators_Å": ["O3–H(l) 2.41", "O5–H(l) 2.59", "O3–H(l) 2.63"], "structure_Å": "Ni1 0.00 0.00 2.07; C2 1.21 -1.40 1.89; O3 1.88 -2.12 2.54; C4 0.91 1.24 2.95; O5 1.51 2.04 3.53; C6 -1.37 -0.85 2.87; O7 -2.16 -1.46 3.46; C8 -2.67 1.09 1.20; O9 -2.94 1.65 2.20; Ni(s) 0.74 -1.16 -0.05; Si(s) -0.03 1.09 0.02; Si(s) -3.05 -0.02 -0.32; H(l) 2.72 -4.30 1.93; H(l) 3.28 3.36 2.19; H(l) 4.41 -2.75 2.25"}}, "notes": ["Ni(CO)4* is bound differently on the clean face (Ni to 1 Ni and 2 Si; C to 1 Ni; C to 1 Ni and 2 Si; O to 1 Si), so the two faces' values are of unlike states.", "On the clean face, the Ni–C distance is already 2.46 Å in the minimum before the saddle, which is past what counts as a bond.", "In RPBE the reactant lies above the free molecule at this structure, so barriers and rates from that state mean little there."], "doubts": ["Some of these results are doubtful; see the notes after them."], "notes_on_the_results": {"doubts": ["In rev-vdW-DF2 2 of 5 starts of Ni(CO)4* on the clean face didn't stay as they were. The lowest of those became Ni(CO)3* + CO*, 0.41 eV below the given state, which may be short-lived."]}, "run_times": ["a search for a fragment's layers with the learned potential PET-MAD (154 atoms): 2,962 s on 16 vCPUs (AMD EPYC).", "anneals by molecular dynamics, and relaxations with a learned potential, and not DFT (106 atoms): 104 s on one shared H100.", "relaxations with a learned potential, and not DFT (106 atoms): 1 s on one shared H100.", "rev-vdW-DF2 relaxation of a slab in our DFT code, 5 runs (106 atoms): 80 to 234 s each on 16 vCPUs (AMD EPYC).", "rev-vdW-DF2 single point on a slab in our DFT code, with a search for lower electronic states, 4 runs (106 to 115 atoms): 98 to 1,226 s each on 16 vCPUs (AMD EPYC, Intel Xeon).", "a search for a fragment's poses with the learned potential PET-MAD (99 atoms): 2,211 s on 16 vCPUs (Intel Xeon).", "a search for a step's saddles with the learned potential PET-MAD, 2 runs (99 to 115 atoms): 1,920 to 3,645 s each on 16 vCPUs (AMD EPYC).", "a search for a fragment's poses among spectators with the learned potential PET-MAD (115 atoms): 1,071 s on 16 vCPUs (AMD EPYC).", "rev-vdW-DF2 search for a saddle and its ends in our DFT code, with the learned potential PET-MAD choosing the steps (115 atoms): 1,835 s on 16 vCPUs (Intel Xeon).", "r²SCAN+rVV10 single point on a slab in our DFT code, with a search for lower electronic states, 2 runs (106 to 115 atoms): 238 to 272 s each on 16 vCPUs (Intel Xeon).", "optB88-vdW single point on a slab in our DFT code, with a search for lower electronic states, 2 runs (106 to 115 atoms): 60 to 128 s each on 16 vCPUs (AMD EPYC, Intel Xeon).", "RPBE single point on a slab in our DFT code, with a search for lower electronic states, 2 runs (106 to 115 atoms): 66 to 79 s each on 16 vCPUs (Intel Xeon).", "rev-vdW-DF2 force constants of an adsorbate by finite differences in our DFT code, 2 runs (115 atoms): 681 to 936 s each on 16 vCPUs (AMD EPYC)."]}